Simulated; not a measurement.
{"formula": "Rb2CuCl4", "space_group": "Cmce", "property": "relaxed structure and ground state", "method": {"name": "rev-vdW-DF2", "program": "VASP 6.6.1", "in_general": "The crystal is relaxed with density functional theory in VASP, a plane-wave PAW code, using rev-vdW-DF2, a nonlocal van der Waals functional, with spin. DFT starts from a learned potential's guess (PET-MAD or PET-OMat) where that lies near the starting structure, and from the starting structure too where the guess goes far. A few collinear magnetic orders are tried wherever a moment survives, and the relaxation keeps the starting symmetry unless such an order lowers it. All this is at 0 K, for perfectly ordered crystals, without zero-point energy, spin–orbit coupling or a Hubbard U. VASP gives the energies, forces and stresses, and our own optimiser moves the atoms and the cell, with the stress corrected for the finite cutoff."}, "structure": {"cell": {"a": 15.689, "b": 7.042, "c": 7.043}, "sites": [["Rb", "8d", 0.3605, 0, 0], ["Cu", "4a", 0, 0, 0], ["Cl", "8d", 0.1523, 0, 0], ["Cl", "8f", 0, 0.2305, 0.2306]], "relaxed_in": "rev-vdW-DF2", "starting_structure": "a measured one from the Crystallography Open Database", "before_relaxation": {"space_group": "Cmce", "cell": {"a": 15.534, "b": 7.197, "c": 7.187}, "sites": [["Rb", "8d", 0.3584, 0, 0], ["Cu", "4a", 0, 0, 0], ["Cl", "8d", 0.1496, 0, 0], ["Cl", "8f", 0, 0.234, 0.232]]}}, "values": {"volume_Å3_per_atom": 27.79, "density_g_per_cm3": 3.21, "formation_energy_eV_per_atom": -1.526, "band_gap_eV": 0.31, "least_direct_gap_eV": 0.35, "magnetic_order": "antiferromagnetic", "net_spin_moment_μB_per_formula_unit": 0.0, "largest_atomic_spin_moment_μB": 0.43}, "measured": ["Measured at an unlisted temperature: a = 15.534 Å, b = 7.197 Å and c = 7.187 Å (Witteveen et al., Materials Research Bulletin 9, 345, 1974; COD 1528214). The relaxed volume is 3.2% smaller. In the measured cell, the relaxed fractional coordinates put every atom within 0.05 Å of its measured place."], "notes_on_the_results": {"notes": ["Relaxed Rb₂CuCl₄: space group Cmce, 14 atoms in the primitive cell, 27.79 Å³ per atom, 3.21 g/cm³", "Neighbours: Rb has 9 Cl (1 at 3.27, 4 at 3.32 and 4 at 3.53 Å). Cu has 6 Cl (2 at 2.30, 2 at 2.39 and 2 at 2.68 Å) [CuCl₆ octahedron, uneven bonds]. Cl1 has 1 Cu at 2.39 Å and 5 Rb (1 at 3.27 and 4 at 3.53 Å). Cl2 has 2 Cu at 2.30 and 2.68 Å (180° apart) and 4 Rb at 3.32 Å.", "Formation energy: −1.526 eV per atom, from bcc Rb (space group Im-3m), fcc Cu (space group Fm-3m) and Cl₂ molecules.", "Magnetism: antiferromagnetic, with no net moment. Spins are opposed in half of the Cu–Cu pairs at 4.98 Å and in half at 7.04 Å. The spins form (001) layers 3.5 Å apart, two up and two down. The pairs that Cl bridges at over 140° are Cu–Cl–Cu at 4.98 Å (180°), half opposed. The moments within atomic spheres, whose radii are about 0.4 of each atom's shortest bond and so grow with it, are Cu ±0.43, Cl1 ±0.09, Cl2 ±0.08 μB.", "This is the lowest state found from nine collinear starts. On the structure relaxed from parallel spins, rougher runs with fewer k-points give the states these energies in meV per Cu, by the share of Cu–Cu pairs that are opposed: this order (half at 4.98 Å, half at 7.04 Å and none at 8.60 Å), −3.6; half at 4.98 Å, half at 7.04 Å and all at 8.60 Å, −3.5; half at 4.98 Å, half at 7.04 Å and half at 8.60 Å, −3.3; none at 4.98 Å, none at 7.04 Å and all at 8.60 Å, −0.3; parallel, 0; all at 4.98 Å, none at 7.04 Å and none at 8.60 Å, +20. With the full k-points, and relaxed only where that promised a gain, this state lies 5.4 meV per Cu below parallel spins. Relaxing this order promised next to no gain, so its structure is the one to which the parallel start relaxed. The list leaves out further states, from +10.7 up. In the list, the states at −0.3 and 0 are metals.", "Band gap (rev-vdW-DF2): 0.31 eV, indirect. The least direct gap is 0.35 eV. That is in the zone of the magnetic cell, which is twice as large as the crystal's primitive cell and folds its bands."]}, "run_times": {"this_calculation": ["VASP, rev-vdW-DF2 single point, 8 runs (14 atoms): from 76 s (16 k-points, spin-polarised, light settings) to 11 min (144 k-points, spin-polarised) on 16 vCPUs, summing to 32 min.", "VASP, rev-vdW-DF2 single point, 8 runs (28 atoms, spin-polarised): from 2.3 min (24 k-points, light settings) to 15 min (18 k-points, light settings) on 32 vCPUs, summing to 53 min.", "The learned potential PET-OMat, finite-difference Hessian to precondition DFT's relaxation (14 atoms): 11 s on 4 vCPUs (AMD EPYC).", "VASP, rev-vdW-DF2 relaxation (14 atoms, 75 k-points, spin-polarised, 6 steps): 29 min on 16 vCPUs (AMD EPYC).", "VASP, rev-vdW-DF2 single point with band energies (28 atoms, 80 k-points, bands at 68 k-points, spin-polarised): 25 min on 32 vCPUs (AMD EPYC).", "Together these used 58 vCPU-hours."]}}